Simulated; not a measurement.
{"formula": "Cs8Au3Cl4F", "space_group": "R-3m", "property": "electric field gradients and quadrupole couplings", "method": {"name": "r²SCAN+rVV10", "program": "dft", "known_error": "These runs use's own PAW data, which differ from the ground state's."}, "notes": ["The gradients are for atoms at rest. Vzz is the tensor's principal value of largest size. A coupling is the size of eQVzz/h, for the isotope's tabulated quadrupole moment Q (Stone, IAEA, INDC(NDS)-0833, 2021). A site's number counts its element's sites in the structure's order.", "Spin–orbit coupling is left out, which can move the gradients at and beside Au. In our tests it moved some heavy elements' by next to nothing, and Bi's in Bi₂Se₃ by over half.", "The remaining notes are on the crystal's structure and ground state.", "In our tests on compounds of Rh, Ir, Pd, Pt or Au with oxygen or a halogen, the gap in r²SCAN+rVV10 was typically 30 to 50% narrower than HSE06's, which may itself be too wide."], "values": {"sites": {"Cs1": {"Vzz_1e21_V_per_m2": 0.31, "asymmetry": 0.0, "isotope": "133Cs", "quadrupole_coupling_size_MHz": 0.026, "highest_NQR_line_MHz": 0.006}, "Cs2": {"Vzz_1e21_V_per_m2": 0.87, "asymmetry": 0.48, "isotope": "133Cs", "quadrupole_coupling_size_MHz": 0.072, "highest_NQR_line_MHz": 0.015}, "Au": {"Vzz_1e21_V_per_m2": -1.69, "asymmetry": 0.68, "Vzz_axis": "at 52° to its shortest bond (to Cs)", "isotope": "197Au", "quadrupole_coupling_size_MHz": 22.3, "highest_NQR_line_MHz": 12.0}, "Cl1": {"Vzz_1e21_V_per_m2": -0.187, "asymmetry": 0.0, "isotope": "35Cl", "quadrupole_coupling_size_MHz": 0.37, "highest_NQR_line_MHz": 0.185}, "Cl2": {"Vzz_1e21_V_per_m2": 0.4, "asymmetry": 0.73, "isotope": "35Cl", "quadrupole_coupling_size_MHz": 0.8, "highest_NQR_line_MHz": 0.434}, "F": {"Vzz_1e21_V_per_m2": 0.158, "asymmetry": 0.0}}}, "structure": {"cell": {"a": 9.727, "c": 24.01}, "sites": [["Cs", "6c", 0, 0, 0.254], ["Cs", "18h", 0.1544, 0.8456, 0.5805], ["Au", "9d", 0.5, 0, 0.5], ["Cl", "3a", 0, 0, 0], ["Cl", "9e", 0.5, 0, 0], ["F", "3b", 0, 0, 0.5]], "relaxed_in": "r²SCAN+rVV10", "starting_structure": "a calculated one from the Alexandria database"}, "ground_state": {"method": "r²SCAN+rVV10", "program": "dft", "energy_above_hull_meV_per_atom": 95, "magnetic_order": "none"}, "notes_on_the_results": {"notes": ["By Löwdin's projections in the DFT code, Au's d orbitals hold 9.81 electrons, and dxy + dx²−y² − (dxz + dyz)/2 − dz² is −0.01, with z along the axis of Vzz. These counts move charge from anions to cations, so they compare only between sites with like neighbours, and to about 0.03 electron. A positive imbalance makes Vzz more positive, but uneven p orbitals, which aren't counted, often outweigh it.", "The gradient at Au is less sure than the known error says. Those of linear gold(I) were 11 to 38% too small, and those of square-planar gold(III) up to 1.9 mm/s off, most of all where the measured one is near zero.", "The remaining notes are on the crystal's structure and ground state.", "The crystal's relaxation began in space group C2/m with 16 atoms in the primitive cell, and ended within 0.03 Å of the higher symmetry of space group R-3m."]}, "run_times": {"this_property": ["r²SCAN+rVV10 single point with electric field gradients (16 atoms, 4×4×4 k-mesh): 60 s on 4 vCPUs (Intel Xeon).", "r²SCAN+rVV10 single point (16 atoms, 4×4×4 k-mesh): 29 s on 16 vCPUs (Intel Xeon).", "Together these used 12 vCPU-minutes."]}}